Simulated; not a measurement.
{"formula": "Ca3Co2O6", "space_group": "C2/c", "property": "surface energy and band edges", "of": {"face": "(1 1 -1)", "termination": "2 Ca, with 2 O at 0.18 Å beneath it as cut"}, "method": {"name": "r²SCAN+U (U = 2.3 eV on Co) on a slab, with HSE06 for the band edges that are marked so", "program": "dft", "known_error": "Magnets with a gap are untested, and on ten faces of other crystals ionisation energies were on average 0.8 eV too low in r²SCAN and 0.4 eV off in HSE06, and up to 1.7 and 1.1 too low. No slab in those tests had a U."}, "notes": ["The slab was started in the crystal's magnetic order, and no other was tried at the face.", "The moments are sizes, for each element's outermost atoms, however deep those lie. Each is within a sphere whose radius is about 0.4 of its atom's shortest bond, so a change in that bond at the face changes the value by that alone.", "The cut breaks 29.5 Ca–O (2.31 to 2.59 Å) bonds per nm², for the two new faces together.", "The slab is bare and stoichiometric. A learned potential (PET-OMat) chose its cut and starting positions, from which r²SCAN+U relaxed it, with its middle held. A reconstruction may have been missed.", "The remaining notes are on the crystal's structure and ground state.", "In our tests on oxides, the gap in r²SCAN with a U missed measured ones by 0.5 eV on average, and was about as often too wide as too narrow.", "r²SCAN+U can choose the wrong magnetic order, or give one to a crystal that really has none.", "With a U, an order of the d orbitals can distort a crystal far more than it really does."], "caution": "Some of these results are doubtful; see the notes after them.", "values": {"surface_energy_J_per_m2": 1.15, "ionisation_energy_eV": 3.76, "electron_affinity_eV": 2.26, "ionisation_energy_hse06_eV": 4.23, "electron_affinity_hse06_eV": 1.56, "gap_at_face_eV": 1.5, "tensile_surface_stress_averaged_over_directions_N_per_m": 1.1, "outer_atoms_move_out_from_slab_middle_A": {"Ca": -0.23}, "moment_within_spheres_of_topmost_atoms_μB": {"Co": {"least": 0.01, "greatest": 2.93}}, "their_moment_within_spheres_in_the_crystal_μB": {"Co": {"least": 0.02, "greatest": 2.94}}}, "structure": {"cell": {"a": 8.659, "b": 9.025, "c": 6.297, "beta": 93.5}, "sites": [["Ca", "4e", 0, 0.1214, 0.25], ["Ca", "8f", 0.1809, 0.4363, 0.3822], ["Co", "4c", 0.25, 0.25, 0], ["Co", "4e", 0, 0.7567, 0.25], ["O", "8f", 0.0617, 0.3507, 0.0436], ["O", "8f", 0.1235, 0.085, 0.9117], ["O", "8f", 0.219, 0.3132, 0.7107]], "relaxed_in": "r²SCAN+U (U = 2.3 eV on Co)", "starting_structure": "a calculated one from the Materials Project", "slab": {"atoms": 220, "thickness_A": 22.6, "surface_cell": {"a": 10.39, "b": 11.0, "gamma": 108.5}}}, "ground_state": {"method": "r²SCAN+U", "program": "dft", "energy_above_hull_meV_per_atom": 30, "magnetic_order": "antiferromagnetic"}, "notes_on_the_results": {"notes": ["Those differ slightly, which adds to the error of any difference between the runs, and can by itself fail a check.", "In HSE06 the crystal and the slab may have their open shells in different states, so its band edges are less sure.", "In the slab's middle, the orbitals that have a U started from the crystal's own filling. Near its faces they went on from a thinner slab's, which had started from that too. The free atoms were slightly shaken. Some or all of the outer Co ions ended in another filling than the crystal's. The outer ions' other fillings weren't searched, and one may lie lower.", "The remaining notes are on the crystal's structure and ground state.", "The crystal's relaxation began in space group R-3c with 22 atoms in the primitive cell, and didn't keep that symmetry.", "In r²SCAN+U, a start with 2 of a cell's 4 Co atoms switched from high to low spin, beside the 2 that are at low spin in the ground state too, relaxes to about 326 meV per switched Co above the ground state. The balance between spin states depends strongly on the U, so the real crystal may be in another."]}, "run_times": {"this_property": ["The learned potential PET-OMat, first guess at the structure, which DFT may not use (44 atoms): 13 s on 4 vCPUs (AMD EPYC).", "The learned potential PET-OMat, screening and relaxations of candidate slabs, 6 runs: from 12 s (at most 96 atoms) to 15 min (at most 200 atoms, 10 faces) on 16 vCPUs (AMD EPYC), summing to 28 min.", "r²SCAN+U relaxation in a fixed cell, 9 runs (spin-polarised): from 50 s (44 atoms, 24 k-points, 5 steps) to 18 min (132 atoms, 9 k-points, cell with vacuum, 7 steps) on 16 vCPUs, summing to 70 min.", "r²SCAN+U single point, 15 runs (spin-polarised): from 15 s (44 atoms, 36 k-points) to 22 min (220 atoms, 4 k-points, cell with vacuum) on 16 vCPUs, summing to 74 min.", "r²SCAN+U single point, 2 runs (132 atoms, spin-polarised, cell with vacuum): 34 min (45 k-points) and 65 min (42 k-points) on 32 vCPUs.", "r²SCAN+U single point with band energies, 3 runs (spin-polarised): from 20 s (44 atoms, 16 k-points, bands at 1 k-point) to 43 min (220 atoms, 4 k-points, bands at 14 k-points, cell with vacuum) on 16 vCPUs (Intel Xeon), summing to 74 min.", "HSE06 single point with band energies (44 atoms, 16 k-points, bands at 1 k-point, spin-polarised): 1.9 min on 32 vCPUs (AMD EPYC).", "HSE06 single point, with its SCF unconverged, 3 runs (4 k-points, spin-polarised, cell with vacuum): from 19 min (88 atoms) to 65 min (132 atoms) on 32 vCPUs (Intel Xeon), summing to 2.2 h.", "HSE06 single point (132 atoms, 4 k-points, spin-polarised, cell with vacuum): 10 h on 32 vCPUs (Intel Xeon).", "r²SCAN+U single point, with its SCF unconverged (132 atoms, 9 k-points, spin-polarised, cell with vacuum): 48 min on 32 vCPUs (Intel Xeon).", "r²SCAN+U single point (132 atoms, 9 k-points, spin-polarised, cell with vacuum): 3.0 h on 32 vCPUs (AMD EPYC).", "Together these used 633 vCPU-hours.", "These runs were for 4 cuts of its faces together."]}}